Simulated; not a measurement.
{"formula": "ZnGaAlTeSe3", "space_group": "P1", "property": "spin–orbit splittings at the band edges", "method": {"name": "r²SCAN with spin–orbit coupling", "program": "dft", "known_error": "In our tests on 11 semiconductors with no atom heavier than tellurium, r²SCAN's split-off energies were typically 5% under the measured ones (in Carrier and Wei, arXiv:cond-mat/0403409), while its gaps are usually too narrow, and its spin splittings have had only one test against measurement (Sakano et al., arXiv:1205.3005)."}, "notes": ["The bands, and so the gap, were made self-consistent with spin–orbit coupling, with no atom moved.", "The remaining notes are on the crystal's structure and ground state.", "The gap in r²SCAN+rVV10 is typically 20 to 30% too narrow, by our tests.", "With spin–orbit coupling a gap in r²SCAN+rVV10 is usually too narrow, so it needn't be nearer the real one than the gap without."], "values": {"r²SCAN_gap_without_the_coupling_eV": 2.23, "r²SCAN_gap_with_the_coupling_eV": 2.12, "valence_top_at": "Γ", "conduction_bottom_at": "Γ", "valence_split_off_energy_eV": 0.51, "valence_spin_splitting_meV": 0, "valence_spin_splitting_coefficient_α_eV_Å": 0.08, "conduction_spin_splitting_meV": 0, "conduction_spin_splitting_coefficient_α_eV_Å": 0.14}, "structure": {"cell": {"a": 5.646, "b": 5.669, "c": 6.771, "alpha": 113.42, "beta": 113.74, "gamma": 91.04}, "sites": [["Zn", "1a", 0, 0, 0], ["Ga", "1a", 0.2261, 0.7413, 0.4876], ["Al", "1a", 0.4832, 0.518, 0.0021], ["Te", "1a", 0.6199, 0.1418, 0.7199], ["Se", "1a", 0.1025, 0.6117, 0.7395], ["Se", "1a", 0.3775, 0.3831, 0.257], ["Se", "1a", 0.8571, 0.8846, 0.2559]], "relaxed_in": "r²SCAN+rVV10", "starting_structure": "a calculated one from the Open Quantum Materials Database"}, "ground_state": {"method": "r²SCAN+rVV10", "program": "dft", "energy_above_hull_meV_per_atom": 29, "magnetic_order": "none"}, "notes_on_the_results": {"notes": ["Without the coupling, the valence edge at Γ has three levels within 277 meV. With it, the second pair of levels there lies 211 meV lower than the first, and the third 655 meV lower. That fits one threefold level which the crystal field has split, with a split-off energy of 511 meV, though the levels' orbitals weren't examined.", "Without the coupling, the conduction edge isn't a threefold level that lies clear of the other bands, so it gets no split-off energy.", "Spins at the valence edge: the band's two branches lie within 1 meV of each other. Near Γ they part by 2αk, with a linear coefficient α of 0.08 eV Å roughly along [3 1 1], under 0.05 roughly along [1 −3 −1], and next to nothing at right angles to both. The spins circle round the point at right angles to k, in Rashba's pattern. Their component along any one axis makes up at most 77% of their squared length, with each direction of k weighted by its splitting squared. Rashba's pattern makes up 90% of the spins' squared length, with the same weights.", "Spins at the conduction edge: the band's two branches lie within 1 meV of each other. Near Γ they part by 2αk, with a linear coefficient α of 0.14 eV Å roughly along [0 1 3], 0.11 roughly along [1 −1 0], and next to nothing at right angles to both. The spins circle round the point at right angles to k, in Rashba's pattern. Their component along any one axis makes up at most 63% of their squared length, with each direction of k weighted by its splitting squared. Rashba's pattern makes up 86% of the spins' squared length, with the same weights."]}, "run_times": {"this_property": ["r²SCAN single point (7 atoms, 4×4×4 k-mesh): 10 s on 4 vCPUs (AMD EPYC).", "r²SCAN single point (7 atoms, 294 k-points): 11 s on 16 vCPUs (AMD EPYC).", "r²SCAN single point with band energies (7 atoms, 4×4×4 k-mesh, bands at 202 k-points): 9 s on 16 vCPUs (AMD EPYC).", "r²SCAN single point with band energies (7 atoms, 4×4×4 k-mesh, bands at 14 k-points): 15 s on 4 vCPUs (AMD EPYC).", "r²SCAN+SOC single point with band energies (7 atoms, 4×4×4 k-mesh, with a search for the band edges over many further k-points): 34 s on 16 vCPUs (AMD EPYC).", "Together these used 16 vCPU-minutes."]}}